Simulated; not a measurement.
{"formula": "C14H11N3S", "space_group": "C2", "property": "electric field gradients and quadrupole couplings", "method": {"name": "r²SCAN+rVV10", "program": "dft", "known_error": "In our tests on 74 crystals, 83 quadrupole couplings of various elements lay typically 10% from the measured ones, and within 25% four times in five, though small ones can be far off."}, "notes": ["The gradients are for atoms at rest. Vzz is the tensor's principal value of largest size. A coupling is the size of eQVzz/h, for the isotope's tabulated quadrupole moment Q (Stone, IAEA, INDC(NDS)-0833, 2021). A site's number counts its element's sites in the structure's order.", "Our tests had no ²H, and no ¹⁴N in a molecule. Where water or a CH₃, NH₃ or NH₄ group turns, a measured coupling is an average, and can be far smaller.", "The remaining notes are on the crystal's structure and ground state.", "In a crystal of molecules, the gap in r²SCAN+rVV10 was typically 35 to 45% narrower than by G₀W₀ in our tests."], "caution": "Some of these results are doubtful; see the notes after them.", "structure": {"cell": {"a": 20.211, "b": 5.584, "c": 11.859, "beta": 120.9}, "sites": [["C", "4c", 0.0139, 0, 0.2431], ["C", "4c", 0.0869, 0.3212, 0.8168], ["C", "4c", 0.0873, 0.386, 0.7033], ["C", "4c", 0.1076, 0.5402, 0.3095], ["C", "4c", 0.1173, 0.3321, 0.0277], ["C", "4c", 0.1161, 0.7498, 0.2542], ["C", "4c", 0.1324, 0.446, 0.936], ["C", "4c", 0.1331, 0.5787, 0.713], ["C", "4c", 0.1688, 0.3815, 0.3724], ["C", "4c", 0.1784, 0.704, 0.8309], ["C", "4c", 0.1787, 0.639, 0.9437], ["C", "4c", 0.1855, 0.7967, 0.2596], ["C", "4c", 0.2388, 0.4297, 0.3807], ["C", "4c", 0.2465, 0.6363, 0.323], ["H", "4c", 0.0465, 0.9914, 0.106], ["H", "4c", 0.0533, 0.291, 0.6119], ["H", "4c", 0.0536, 0.5042, 0.3045], ["H", "4c", 0.1329, 0.6348, 0.6253], ["H", "4c", 0.1416, 0.3703, 0.1308], ["H", "4c", 0.1615, 0.2196, 0.4151], ["H", "4c", 0.192, 0.9596, 0.2165], ["H", "4c", 0.2128, 0.8544, 0.8328], ["H", "4c", 0.2132, 0.7356, 0.0351], ["H", "4c", 0.1991, 0.1762, 0.6704], ["H", "4c", 0.2129, 0.8085, 0.5665], ["N", "4c", 0.0471, 0.1479, 0.8433], ["N", "4c", 0.0545, 0.9137, 0.1903], ["N", "4c", 0.0672, 0.1583, 0.9731], ["S", "4c", 0.0331, 0.951, 0.3948]], "relaxed_in": "r²SCAN+rVV10", "starting_structure": "a measured one from the Crystallography Open Database"}, "values": {"sites": {"C1": {"Vzz_1e21_V_per_m2": -2.33, "asymmetry": 0.55}, "C2": {"Vzz_1e21_V_per_m2": -2.96, "asymmetry": 0.21}, "C3": {"Vzz_1e21_V_per_m2": 2.63, "asymmetry": 0.57}, "C4": {"Vzz_1e21_V_per_m2": 2.82, "asymmetry": 0.22}, "C5": {"Vzz_1e21_V_per_m2": 2.48, "asymmetry": 0.71}, "C6": {"Vzz_1e21_V_per_m2": -3.0, "asymmetry": 0.1}, "C7": {"Vzz_1e21_V_per_m2": 1.93, "asymmetry": 0.44}, "C8": {"Vzz_1e21_V_per_m2": 3.25, "asymmetry": 0.02}, "C9": {"Vzz_1e21_V_per_m2": 3.25, "asymmetry": 0.05}, "C10": {"Vzz_1e21_V_per_m2": 2.8, "asymmetry": 0.07}, "C11": {"Vzz_1e21_V_per_m2": 2.87, "asymmetry": 0.24}, "C12": {"Vzz_1e21_V_per_m2": 2.49, "asymmetry": 0.23}, "C13": {"Vzz_1e21_V_per_m2": 2.97, "asymmetry": 0.07}, "C14": {"Vzz_1e21_V_per_m2": 2.98, "asymmetry": 0.1}, "H1": {"Vzz_1e21_V_per_m2": 3.0, "asymmetry": 0.18, "isotope": "2H", "quadrupole_coupling_size_MHz": 0.208, "highest_NQR_line_MHz": 0.165}, "H2": {"Vzz_1e21_V_per_m2": 2.88, "asymmetry": 0.05, "isotope": "2H", "quadrupole_coupling_size_MHz": 0.199, "highest_NQR_line_MHz": 0.151}, "H3": {"Vzz_1e21_V_per_m2": 2.89, "asymmetry": 0.06, "isotope": "2H", "quadrupole_coupling_size_MHz": 0.2, "highest_NQR_line_MHz": 0.153}, "H4": {"Vzz_1e21_V_per_m2": 2.84, "asymmetry": 0.06, "isotope": "2H", "quadrupole_coupling_size_MHz": 0.196, "highest_NQR_line_MHz": 0.15}, "H5": {"Vzz_1e21_V_per_m2": 2.86, "asymmetry": 0.07, "isotope": "2H", "quadrupole_coupling_size_MHz": 0.197, "highest_NQR_line_MHz": 0.151}, "H6": {"Vzz_1e21_V_per_m2": 2.83, "asymmetry": 0.05, "isotope": "2H", "quadrupole_coupling_size_MHz": 0.196, "highest_NQR_line_MHz": 0.149}, "H7": {"Vzz_1e21_V_per_m2": 2.88, "asymmetry": 0.07, "isotope": "2H", "quadrupole_coupling_size_MHz": 0.199, "highest_NQR_line_MHz": 0.153}, "H8": {"Vzz_1e21_V_per_m2": 2.91, "asymmetry": 0.06, "isotope": "2H", "quadrupole_coupling_size_MHz": 0.201, "highest_NQR_line_MHz": 0.154}, "H9": {"Vzz_1e21_V_per_m2": 2.87, "asymmetry": 0.06, "isotope": "2H", "quadrupole_coupling_size_MHz": 0.198, "highest_NQR_line_MHz": 0.151}, "H10": {"Vzz_1e21_V_per_m2": 2.85, "asymmetry": 0.05, "isotope": "2H", "quadrupole_coupling_size_MHz": 0.197, "highest_NQR_line_MHz": 0.15}, "H11": {"Vzz_1e21_V_per_m2": 2.86, "asymmetry": 0.06, "isotope": "2H", "quadrupole_coupling_size_MHz": 0.197, "highest_NQR_line_MHz": 0.151}, "N1": {"Vzz_1e21_V_per_m2": -8.36, "asymmetry": 0.4, "Vzz_axis": "at 87° to its shortest bond (to N)", "isotope": "14N", "quadrupole_coupling_size_MHz": 4.13, "highest_NQR_line_MHz": 3.51}, "N2": {"Vzz_1e21_V_per_m2": -7.46, "asymmetry": 0.4, "Vzz_axis": "at 87° to the line to its nearest atom, an H", "isotope": "14N", "quadrupole_coupling_size_MHz": 3.69, "highest_NQR_line_MHz": 3.14}, "N3": {"Vzz_1e21_V_per_m2": -9.27, "asymmetry": 0.75, "Vzz_axis": "at 34° to its shortest bond (to C)", "isotope": "14N", "quadrupole_coupling_size_MHz": 4.58, "highest_NQR_line_MHz": 4.3}, "S": {"Vzz_1e21_V_per_m2": -20.7, "asymmetry": 0.91, "isotope": "33S", "quadrupole_coupling_size_MHz": 34.8, "highest_NQR_line_MHz": 19.7}}}, "ground_state": {"method": "r²SCAN+rVV10", "program": "dft", "energy_above_hull_meV_per_atom": 230, "magnetic_order": "none"}, "notes_on_the_results": {"notes": ["By Löwdin's projections, N1's p orbital along the axis of Vzz holds 1.51 electrons, and the two across it 1.13 each on average; N2's p orbital along the axis of Vzz holds 1.58 electrons, and the two across it 1.23 each on average; N3's p orbital along the axis of Vzz holds 1.53 electrons, and the two across it 1.12 each on average. These counts move charge from anions to cations, so they compare only between sites with like neighbours, and to about 0.03 electron. In our tests such counts followed large changes of a gradient, but not always those of about 10%.", "Where the asymmetry is near 1, Vzz's sign and axis say little."]}, "run_times": {"this_property": ["r²SCAN+rVV10 single point with electric field gradients (58 atoms, 80 k-points): 14 s on 16 vCPUs (AMD EPYC).", "r²SCAN+rVV10 single point (58 atoms, 80 k-points): 45 s on 16 vCPUs (Intel Xeon).", "Together these used 16 vCPU-minutes."]}}